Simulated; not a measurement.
{"material": "amorphous SiO₂/largely crystalline HfO₂ with an oxide layer of 75% Nb and 25% Sr", "family": "dipole layers between amorphous silica and largely crystalline hafnia", "design": {"dopant": "Sr", "codopant": "Nb", "share": 75}, "added_cations_1e14_per_cm2": {"Nb": 5.44, "Sr": 1.81}, "method": "Learned potentials made this structure. NEP89 quenched the two films, and PET-MAD relaxed them, and then, with every mass set to 25 u, melted the middle of the stack at 5000 K, held it at 3200 K for 4.5 ps, cooled it to 1400 K in 9 ps and then to 100 K, and relaxed it. r²SCAN at 500 eV (PAW, Γ point, dipole correction) then relaxed it for up to 12 steps, towards 0.12 eV/Å. Atoms tagged 0 stayed where the potentials put them, and those tagged 2 moved as one body. The undoped stacks' and crystalline oxides' values were calculated beforehand in the DFT code, with the same PAW files. A threshold shift is the vacuum step of a blank, which is the same stack with a layer of HfO₂, less this stack's.", "check_against_measurements": "This method missed its check: for six elements, differences between mean shifts were 0.32 V off, where 0.25 was allowed and predicting no change gives 0.44. That supports a large change's direction, and not its size. The other quantities are unchecked. No measured shift was compared for Nb. Measured with Sr alone, in other stacks: the most negative of five caps of unknown dose (Kirsch et al., Applied Physics Letters, 2008), whose shifts were 0.25 to 0.6 V in size (Sivasubramani et al., VLSI Symposium 2007).", "limits": "There is no silicon channel, gate metal or fixed charge, and the layer was put at the interface by hand. The potentials have no explicit long-range electrostatics. PET-MAD's energies favour large dipoles more than r²SCAN's do, so it probably exaggerates differences between layers. The slab's free faces can set its gap. The melt's height is fixed by an assumed volume for each oxide, which the added thickness mostly repeats.", "note": "This is one small glass. Its step scatters from glass to glass by 0.6 to 1.2 V, depending on the layer, so only the mean of many is a prediction. A state's shares are as the DFT code divides it among the atoms, and another division would give other shares.", "zero_of_the_shifts": "The blank only adds HfO₂ to HfO₂, which should shift nothing, yet its vacuum step lies 0.26 ± 0.05 V from that of the stack with no layer, for an unknown cause. So the zero of these shifts is unsure by about that much, and those from the blank were mostly more negative than the measured ones.", "threshold_shift_of_all_cells_V": {"mean": -0.516, "standard_error": 0.071, "cells": 128, "mean_from_the_stack_with_no_layer": -0.252}, "r2SCAN": {"vacuum_step_hafnia_less_silica_eV": -1.221, "slab_gap_eV": 3.547, "highest_filled_state_shares": {"O": 0.96, "Si": 0.02, "Hf": 0.01, "Nb": 0.01, "Sr": 0.0}, "lowest_empty_state_shares": {"O": 0.31, "Si": 0.02, "Hf": 0.05, "Nb": 0.62, "Sr": 0.01}, "threshold_shift_V": -0.64, "largest_force_left_eV_per_angstrom": 0.111, "dopants": {"Nb": {"effective_coordination_number": 4.84, "oxygen_bond_angstrom": 1.936, "share_of_its_oxygens_on_Si": 0.34, "share_of_its_oxygens_on_Hf": 0.55}, "Sr": {"effective_coordination_number": 6.23, "oxygen_bond_angstrom": 2.613, "share_of_its_oxygens_on_Si": 0.38, "share_of_its_oxygens_on_Hf": 0.38}}, "Si_O_Si_bridges": 40, "oxygens_on_one_Si": 16, "O_O_bonds": 0}, "structure_from_the_learned_potentials": {"cell_angstrom": [10.5, 10.5, 29.0], "elements": "O O O O Si O Si O O O O O Si O O Si Si Si O Si Si O O O Si O Si O O Si O O O Si O O O O O Si Si O O Si O O O O O Si Si O O O O O O Si Si O Si O O O Si Si O O Si O O Si O Hf Hf O O O O O O O O O O O O Hf O O Hf Hf O O O Hf Hf O O Hf O Hf Hf O Hf Hf Hf Hf O O Hf O Hf O O O O O O O O O O Hf O O O O Hf Hf Hf Hf O O O O Hf O Hf O O Hf O O O O O Nb Sr O Nb O O O O O O Nb O Sr O O O O Nb Nb O O Nb", "tags": "0100111100100001010001101111000100100000111011001000101111110001101011012121122222111221122212221112111211211122221211112111212221121222222121111111111111111111111111111", "positions_angstrom": [[7.958, 3.794, 7.381], [6.146, 8.542, 9.794], [5.118, 6.359, 5.081], [9.864, 5.05, 5.83], [3.002, 9.404, 9.385], [1.218, 3.6, 9.858], [2.041, 4.179, 11.179], [6.47, 0.31, 12.389], [9.252, 0.925, 7.532], [0.346, 1.408, 5.399], [6.007, 3.778, 9.425], [6.62, 9.999, 7.395], [1.799, 3.466, 8.343], [5.679, 4.941, 7.17], [5.818, 0.955, 5.222], [3.771, 7.813, 17.071], [1.825, 1.175, 6.077], [3.702, 6.821, 11.159], [1.164, 7.209, 6.288], [4.845, 2.131, 5.773], [5.746, 4.946, 5.537], [5.435, 3.943, 16.102], [5.384, 1.783, 10.636], [1.703, 10.051, 6.082], [0.734, 0.157, 10.895], [4.186, 7.122, 12.668], [6.43, 6.962, 10.167], [3.551, 3.394, 11.265], [5.318, 7.782, 7.411], [0.31, 5.913, 6.862], [3.46, 8.271, 5.736], [1.066, 3.902, 12.43], [8.858, 8.914, 8.561], [5.643, 9.071, 8.344], [3.28, 8.221, 10.445], [2.117, 8.838, 8.161], [7.311, 4.863, 5.072], [4.976, 3.59, 5.021], [1.847, 2.175, 7.365], [2.095, 8.552, 6.563], [8.922, 7.342, 8.966], [9.638, 9.592, 14.4], [7.626, 0.524, 9.78], [9.296, 1.217, 5.903], [5.81, 5.924, 18.353], [3.47, 3.401, 8.771], [4.357, 10.012, 8.662], [9.771, 6.56, 7.887], [7.464, 6.579, 8.97], [6.4, 3.652, 7.854], [5.002, 7.804, 5.811], [8.697, 2.614, 5.327], [9.545, 7.096, 10.432], [8.28, 0.032, 5.354], [10.27, 0.229, 9.64], [0.556, 1.508, 11.713], [9.431, 7.02, 13.014], [8.898, 0.023, 8.855], [6.951, 1.211, 11.132], [0.556, 9.216, 11.63], [6.719, 10.214, 5.758], [3.318, 1.574, 5.499], [5.481, 2.404, 7.283], [10.356, 2.571, 18.176], [9.815, 0.588, 15.078], [8.514, 4.124, 5.885], [2.31, 0.106, 10.266], [6.064, 8.851, 5.133], [4.584, 3.113, 9.955], [4.982, 6.244, 10.299], [1.253, 4.799, 7.594], [8.853, 6.291, 11.681], [6.298, 2.496, 22.156], [9.098, 2.639, 19.79], [7.763, 2.494, 23.548], [9.998, 1.741, 13.975], [10.399, 4.201, 20.322], [1.045, 5.997, 22.159], [1.046, 9.501, 22.155], [1.048, 2.5, 22.165], [9.021, 9.51, 21.958], [3.809, 7.75, 23.914], [0.102, 5.464, 18.049], [2.033, 9.782, 19.224], [6.755, 8.616, 13.95], [6.615, 4.242, 23.978], [3.772, 9.511, 21.959], [0.989, 0.654, 18.168], [6.942, 9.182, 16.562], [3.808, 4.248, 23.925], [5.185, 7.745, 22.449], [7.768, 5.994, 23.547], [6.364, 2.217, 14.128], [1.37, 7.749, 23.967], [9.024, 2.498, 21.966], [5.179, 0.747, 22.448], [6.553, 3.977, 18.0], [7.634, 6.606, 16.177], [6.361, 5.323, 13.915], [10.429, 0.75, 22.45], [4.67, 0.787, 20.259], [5.577, 7.129, 14.09], [3.89, 9.526, 19.744], [6.621, 7.745, 23.974], [4.19, 5.956, 19.676], [7.39, 0.428, 17.537], [7.768, 9.498, 23.544], [3.803, 2.634, 19.918], [1.995, 2.138, 19.259], [7.22, 9.909, 19.28], [2.518, 5.997, 23.544], [6.295, 9.496, 22.159], [2.516, 2.498, 23.553], [9.055, 4.249, 23.922], [4.892, 7.216, 16.011], [1.364, 0.747, 23.977], [5.112, 4.233, 20.358], [0.631, 0.523, 16.054], [8.302, 0.783, 15.681], [4.738, 7.756, 20.384], [9.055, 0.746, 23.923], [5.756, 1.047, 16.43], [7.492, 2.149, 18.674], [9.415, 5.971, 19.67], [6.612, 0.747, 23.973], [9.177, 4.716, 11.597], [3.806, 0.75, 23.921], [1.367, 4.251, 23.979], [10.433, 7.75, 22.446], [6.442, 0.015, 14.503], [9.038, 9.398, 19.768], [10.432, 4.246, 22.453], [10.195, 7.746, 20.333], [9.022, 6.0, 21.962], [9.06, 7.751, 23.915], [3.775, 5.995, 21.962], [2.517, 9.502, 23.543], [3.773, 2.502, 21.967], [5.18, 4.243, 22.453], [4.841, 2.825, 18.263], [6.296, 5.993, 22.162], [4.132, 2.4, 16.368], [8.02, 4.513, 19.402], [10.016, 0.772, 20.281], [7.906, 3.912, 16.507], [7.236, 6.692, 11.557], [1.068, 7.288, 14.458], [1.297, 3.962, 18.392], [9.878, 5.703, 15.43], [9.542, 10.241, 18.025], [0.259, 8.467, 13.409], [2.685, 8.689, 16.266], [3.165, 6.714, 18.09], [2.652, 4.531, 19.647], [8.203, 7.444, 18.764], [4.707, 8.797, 18.006], [2.334, 3.664, 16.939], [9.754, 2.987, 12.488], [8.171, 2.207, 11.649], [3.696, 1.011, 12.404], [1.763, 9.914, 13.815], [4.479, 9.996, 14.503], [3.245, 1.716, 14.701], [2.868, 0.826, 17.112], [7.017, 3.79, 14.786], [2.734, 10.378, 15.314], [8.826, 3.933, 13.993], [2.476, 5.752, 11.048], [6.797, 7.52, 17.427]]}, "structure_after_r2SCAN": {"cell_angstrom": [10.5, 10.5, 29.0], "elements": "O O O O Si O Si O O O O O Si O O Si Si Si O Si Si O O O Si O Si O O Si O O O Si O O O O O Si Si O O Si O O O O O Si Si O O O O O O Si Si O Si O O O Si Si O O Si O O Si O Hf Hf O O O O O O O O O O O O Hf O O Hf Hf O O O Hf Hf O O Hf O Hf Hf O Hf Hf Hf Hf O O Hf O Hf O O O O O O O O O O Hf O O O O Hf Hf Hf Hf O O O O Hf O Hf O O Hf O O O O O Nb Sr O Nb O O O O O O Nb O Sr O O O O Nb Nb O O Nb", "tags": "0100111100100001010001101111000100100000111011001000101111110001101011012121122222111221122212221112111211211122221211112111212221121222222121111111111111111111111111111", "positions_angstrom": [[7.958, 3.794, 7.381], [6.165, 8.567, 9.793], [5.118, 6.359, 5.081], [9.864, 5.05, 5.83], [3.007, 9.4, 9.388], [1.244, 3.619, 9.859], [2.091, 4.181, 11.171], [6.501, 0.374, 12.329], [9.252, 0.925, 7.532], [0.346, 1.408, 5.399], [6.012, 3.819, 9.416], [6.62, 9.999, 7.395], [1.799, 3.466, 8.343], [5.679, 4.941, 7.17], [5.818, 0.955, 5.222], [3.8, 7.996, 16.922], [1.825, 1.175, 6.077], [3.75, 6.825, 11.157], [1.164, 7.209, 6.288], [4.845, 2.131, 5.773], [5.746, 4.946, 5.537], [5.482, 4.128, 15.971], [5.43, 1.779, 10.53], [1.703, 10.051, 6.082], [0.746, 0.162, 10.845], [4.258, 7.126, 12.655], [6.456, 6.989, 10.166], [3.592, 3.383, 11.227], [5.318, 7.782, 7.411], [0.31, 5.913, 6.862], [3.46, 8.271, 5.736], [1.123, 3.902, 12.42], [8.858, 8.914, 8.561], [5.643, 9.071, 8.344], [3.291, 8.21, 10.438], [2.117, 8.838, 8.161], [7.311, 4.863, 5.072], [4.976, 3.59, 5.021], [1.847, 2.175, 7.365], [2.095, 8.552, 6.563], [8.935, 7.352, 8.964], [9.612, 9.7, 14.446], [7.735, 0.54, 9.786], [9.296, 1.217, 5.903], [5.866, 6.138, 18.187], [3.476, 3.412, 8.741], [4.357, 10.012, 8.662], [9.771, 6.56, 7.887], [7.483, 6.584, 8.976], [6.4, 3.652, 7.854], [5.002, 7.804, 5.811], [8.697, 2.614, 5.327], [9.582, 7.141, 10.421], [8.28, 0.032, 5.354], [10.41, 0.13, 9.5], [0.432, 1.558, 11.533], [9.445, 7.097, 13.019], [8.964, 0.01, 8.844], [6.998, 1.26, 11.077], [0.514, 9.259, 11.626], [6.719, 10.214, 5.758], [3.318, 1.574, 5.499], [5.481, 2.404, 7.283], [10.419, 2.788, 18.009], [9.844, 0.727, 15.021], [8.514, 4.124, 5.885], [2.347, 0.105, 10.298], [6.064, 8.851, 5.133], [4.601, 3.116, 9.909], [5.019, 6.258, 10.284], [1.253, 4.799, 7.594], [8.892, 6.365, 11.682], [6.374, 2.725, 21.981], [9.174, 2.871, 19.624], [7.838, 2.722, 23.373], [10.094, 1.791, 13.853], [10.477, 4.429, 20.148], [1.12, 6.225, 21.984], [1.121, 9.729, 21.98], [1.123, 2.728, 21.99], [9.096, 9.738, 21.783], [3.885, 7.979, 23.74], [0.157, 5.656, 17.861], [2.134, 9.991, 19.109], [6.735, 8.699, 13.806], [6.691, 4.47, 23.803], [3.848, 9.739, 21.784], [1.062, 0.863, 18.078], [7.012, 9.404, 16.354], [3.883, 4.477, 23.75], [5.261, 7.973, 22.274], [7.843, 6.222, 23.372], [6.224, 2.265, 14.064], [1.446, 7.978, 23.792], [9.099, 2.726, 21.791], [5.255, 0.975, 22.273], [6.588, 4.181, 17.885], [7.471, 6.815, 15.853], [6.42, 5.272, 13.702], [10.505, 0.978, 22.275], [4.756, 1.012, 20.085], [5.716, 7.115, 14.017], [4.003, 9.746, 19.571], [6.696, 7.973, 23.799], [4.26, 6.175, 19.521], [7.446, 0.637, 17.436], [7.843, 9.727, 23.369], [3.857, 2.852, 19.752], [2.033, 2.366, 19.139], [7.271, 10.03, 19.12], [2.593, 6.225, 23.369], [6.37, 9.724, 21.984], [2.592, 2.726, 23.378], [9.131, 4.477, 23.747], [4.882, 7.369, 15.856], [1.439, 0.975, 23.802], [5.198, 4.446, 20.172], [0.685, 0.699, 15.969], [8.358, 1.06, 15.612], [4.823, 7.977, 20.215], [9.13, 0.974, 23.748], [5.8, 1.206, 16.384], [7.544, 2.347, 18.565], [9.479, 6.178, 19.469], [6.688, 0.975, 23.798], [9.237, 4.794, 11.586], [3.881, 0.978, 23.746], [1.442, 4.479, 23.804], [10.508, 7.978, 22.271], [6.452, 0.069, 14.455], [9.107, 9.599, 19.612], [10.507, 4.474, 22.278], [10.239, 7.955, 20.148], [9.098, 6.228, 21.787], [9.135, 7.979, 23.74], [3.85, 6.223, 21.787], [2.592, 9.73, 23.368], [3.848, 2.73, 21.792], [5.255, 4.471, 22.278], [4.879, 3.021, 18.101], [6.372, 6.221, 21.988], [4.224, 2.56, 16.193], [8.091, 4.719, 19.256], [10.102, 0.985, 20.103], [7.933, 4.133, 16.398], [7.27, 6.751, 11.556], [1.055, 7.41, 14.484], [1.372, 4.177, 18.229], [9.822, 5.776, 15.344], [9.601, 10.444, 17.886], [0.254, 8.588, 13.439], [2.697, 8.905, 16.195], [3.198, 6.919, 17.967], [2.731, 4.735, 19.494], [8.286, 7.59, 18.461], [4.812, 8.948, 17.823], [2.406, 3.851, 16.789], [9.787, 3.03, 12.397], [8.144, 2.316, 11.598], [3.877, 1.014, 12.354], [1.734, 10.018, 13.749], [4.494, 10.181, 14.459], [3.22, 1.874, 14.576], [2.931, 1.033, 17.01], [7.034, 3.812, 14.664], [2.705, 10.584, 15.228], [8.848, 3.913, 13.94], [2.532, 5.748, 11.054], [6.804, 7.734, 17.22]]}, "run_times": ["melt and quench of 2 cells with the learned potential PET-MAD, 64 runs (169 atoms): 2,205 to 4,944 s each on 4 vCPUs (AMD EPYC, Intel Xeon).", "r²SCAN relaxation, 128 runs (169 atoms): 111 to 1,099 s each on 16 vCPUs (AMD EPYC, Intel Xeon).", "HSE06 single point, 4 runs (169 atoms): 455 to 618 s each on 16 vCPUs (AMD EPYC)."]}